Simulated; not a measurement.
{"material": "amorphous Ge₂₃Sn₁₄Te₃₂Se₃₁", "nominal_atomic_percent": {"Ge": 23.0, "Se": 31.0, "Sn": 14.0, "Te": 32.0}, "how_its_cells_were_made": "A learned potential (a NEP) cooled 6 melts of about 100 atoms (starting temperature 1200 K) at 0.7 K/ps, under 0.3 GPa, and another, PET-MAD, annealed them. VASP, in r²SCAN+rVV10 without spin, then relaxed each glass's atoms and volume at 0 K. The melts were cooled under a load, which was chosen to bring six trial glasses near their measured densities. So fast a quench leaves more disorder than a real glass has, and the composition may really crystallise or unmix.", "cell": "Number 1 of 6. One cell's values scatter about the glass's.", "atoms_in_the_cell": {"Ge": 23, "Se": 31, "Sn": 14, "Te": 32}, "structure": {"method": "A learned potential's quench, last relaxed in r²SCAN+rVV10 by our DFT code.", "cubic_cell_side_angstrom": 14.629, "positions_angstrom": {"Ge": [[8.09, 2.49, 11.05], [2.24, 6.21, 14.48], [13.59, 13.54, 9.99], [4.39, 12.88, 13.16], [3.76, 9.76, 6.52], [13.49, 1.27, 12.65], [9.04, 10.42, 9.93], [13.25, 4.7, 14.05], [14.47, 4.48, 11.86], [6.92, 7.92, 5.72], [0.69, 12.78, 2.6], [3.48, 13.52, 6.84], [8.03, 14.36, 3.3], [10.8, 9.97, 12.36], [6.19, 1.24, 14.04], [12.39, 10.93, 1.37], [2.29, 6.0, 10.69], [3.32, 9.45, 12.91], [9.26, 2.65, 5.12], [1.23, 7.39, 7.26], [9.58, 4.82, 13.3], [6.96, 10.46, 12.72], [11.43, 12.32, 7.78]], "Se": [[9.85, 0.67, 6.19], [11.92, 14.54, 8.54], [1.1, 0.79, 13.25], [3.13, 5.6, 8.54], [2.16, 3.92, 11.87], [6.68, 12.74, 12.24], [7.39, 2.03, 3.77], [12.57, 13.71, 12.29], [11.53, 6.27, 13.48], [3.93, 7.59, 11.46], [7.82, 6.52, 13.07], [1.38, 14.34, 7.62], [1.03, 14.36, 4.3], [5.32, 9.61, 14.23], [3.32, 11.75, 5.22], [9.75, 4.21, 10.84], [13.47, 13.33, 1.16], [9.12, 11.59, 7.86], [6.86, 9.54, 10.49], [3.02, 2.05, 1.69], [11.96, 12.24, 5.46], [6.41, 3.36, 0.66], [0.0, 6.65, 10.86], [4.7, 2.24, 7.87], [10.49, 8.56, 10.43], [2.94, 11.39, 11.66], [4.84, 12.63, 8.56], [9.91, 11.99, 11.46], [2.64, 12.64, 1.24], [0.34, 10.56, 3.31], [6.08, 9.71, 7.03]], "Sn": [[5.58, 0.3, 9.4], [12.15, 0.42, 4.89], [0.38, 12.72, 13.52], [2.97, 9.95, 2.53], [10.32, 6.13, 4.66], [3.9, 14.45, 2.91], [9.55, 10.46, 3.99], [9.17, 2.93, 0.76], [1.82, 3.16, 7.84], [7.74, 6.15, 10.32], [4.47, 3.83, 3.36], [5.37, 5.26, 13.64], [0.15, 11.28, 6.25], [0.64, 2.33, 3.08]], "Te": [[11.16, 3.54, 3.58], [8.29, 0.69, 9.19], [13.36, 8.69, 6.37], [7.08, 8.62, 3.15], [8.09, 6.08, 2.71], [13.26, 3.15, 7.05], [9.39, 8.29, 6.42], [1.96, 4.16, 5.03], [0.22, 5.3, 1.39], [5.87, 3.82, 10.82], [7.39, 12.36, 4.81], [5.93, 5.55, 6.22], [2.12, 9.72, 8.49], [13.97, 7.26, 4.03], [8.79, 1.06, 13.13], [13.22, 11.02, 9.18], [13.22, 2.67, 10.44], [4.84, 0.8, 5.69], [13.09, 9.91, 13.45], [9.8, 11.92, 0.92], [4.12, 6.34, 1.76], [8.99, 9.44, 14.21], [6.4, 13.88, 1.28], [11.77, 5.38, 7.25], [10.45, 14.51, 2.35], [1.52, 8.89, 0.1], [4.17, 0.66, 11.76], [1.51, 14.51, 10.27], [8.59, 4.58, 6.83], [12.36, 2.35, 0.14], [11.64, 7.71, 2.67], [2.99, 7.79, 5.07]]}}, "density": {"method": "The volume that VASP's r²SCAN+rVV10 gave after the learned potential's quench.", "known_error": "It was about 4% under the measured density in 32 chalcogenide glasses and films.", "g_per_cm3": 5.23}, "thermal_conductivity": {"method": "Calculated by the harmonic theory of Allen and Feldman, in r²SCAN+rVV10 without spin, by our plane-wave PAW DFT code. That relaxed the cell's atoms again at its volume, to 0.003 eV/Å, and found its force constants by perturbation theory, at 300 eV and Γ. They were interpolated to 4×4×4 wavevectors. The long-ranged forces of the Born charges are left out in this cell, where the filled and empty levels at that k-point, which may be a defect's, lie within 0.5 eV, and the levels there are smeared by 0.05 eV. A mode's diffusivity sums its couplings to the others by the heat flux, and we gave that sum's delta function a Gaussian's standard deviation of 0.32 meV, which is four spacings of the lower half of the modes. The modes have Bose–Einstein statistics, and the structure is frozen at every temperature. Anharmonicity, the long free paths of sound waves, any electrons' heat and a film's interfaces are left out.", "known_error": "It usually reads low, and it failed its check on changes. For about 35 chalcogenide glasses and films at room temperature, it gave a median of about 0.75 of the measured value, and 0.6 to 1.15 for eight in ten. Most bulk selenides read about 0.7, as did Ge₂Sb₂Te₅, the best-measured film, while one laboratory's films and two Te-rich glasses mostly read high. It followed the changes among bulk Ge–Ga–Se glasses, but among like tellurides it did worse than assuming none. Other temperatures are unchecked, and many such glasses soften or crystallise below 600 K.", "cautions": ["Some of these results are doubtful; see the notes after them."], "at_300_k_w_per_m_k": 0.151, "along_x_y_and_z_at_300_k_w_per_m_k": [0.161, 0.144, 0.147], "by_temperature_w_per_m_k": {"100 K": 0.141, "150 K": 0.147, "200 K": 0.149, "250 K": 0.15, "300 K": 0.151, "400 K": 0.151, "500 K": 0.152, "600 K": 0.152}, "notes_on_the_results": {"cautions": ["In this cell, some interpolated modes away from Γ are imaginary, and are left out."]}}, "run_times": ["r²SCAN+rVV10 relaxation, perturbation theory and Allen–Feldman sums in our DFT code (100 atoms): 886 s on 16 vCPUs (AMD EPYC)."]}